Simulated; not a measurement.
{"formula": "C9H14N3O10S3Tb", "space_group": "P-1", "property": "effective masses", "method": {"name": "r²SCAN+rVV10 without spin–orbit coupling or phonons, as the bare bands' conductivity masses, averaged over each edge's carriers at 300 K", "program": "Our DFT code and BoltzTraP2 26.3.1"}, "notes": ["A carrier's mass is the harmonic mean over directions.", "The distance to the next band is the least at one k-point, among the states within 0.1 eV of the edge.", "A density-of-states mass gives the effective density of states at 300 K, and can lie under the conductivity mass where a band isn't parabolic.", "Real 4f levels, which are left out, can lie within the gap, and then take the place of a band edge.", "Values are capped at 50 mₑ. A heavier mass is only rough, and the interpolation's noise can make it far too light.", "Coordinates of k are in the reciprocal axes of the conventional cell.", "The remaining notes are on the crystal's structure and ground state.", "Tb is calculated as trivalent, with its 4f electrons held in the core, so their moment and levels are left out. Its PAW file is pslibrary's, regenerated with an added f projector that was set by agreement with VASP.", "Tb's filled 4f level can really lie above the anions' bands, and narrow the gap greatly.", "The gap in r²SCAN+rVV10 is usually too narrow, unless a real 4f level lies inside it."], "caution": "Some of these results are doubtful; see the notes after them.", "structure": {"cell": {"a": 8.25, "b": 8.846, "c": 11.478, "alpha": 100.05, "beta": 98.95, "gamma": 95.6}, "sites": [["N", "2i", 0.1167, 0.0453, 0.3201], ["N", "2i", 0.1125, 0.8892, 0.5888], ["N", "2i", 0.1235, 0.1394, 0.7074], ["H", "2i", -0.0028, 0.4266, 0.7307], ["H", "2i", 0.005, 0.7966, 0.9741], ["H", "2i", 0.0703, 0.2498, 0.16], ["H", "2i", 0.0793, 0.5103, 0.1378], ["H", "2i", 0.2166, 0.7396, 0.4975], ["H", "2i", 0.2034, 0.0868, 0.096], ["H", "2i", 0.2187, 0.8365, 0.8728], ["H", "2i", 0.3651, 0.2099, 0.4308], ["H", "2i", 0.3325, -0.0068, 0.038], ["H", "2i", 0.3423, 0.6518, 0.5582], ["H", "2i", 0.3569, 0.3284, 0.6777], ["H", "2i", 0.3701, 0.956, 0.8586], ["H", "2i", 0.4108, 0.4064, 0.4987], ["H", "2i", 0.436, 0.7016, 0.3311], ["Tb", "2i", 0.4731, 0.3293, 0.0838], ["C", "2i", -0.0062, 0.4052, 0.8212], ["C", "2i", 0.0292, 0.9059, 0.2771], ["C", "2i", 0.0387, 0.1434, 0.3862], ["C", "2i", 0.1686, 0.435, 0.8938], ["C", "2i", 0.189, 0.0302, 0.6409], ["C", "2i", 0.334, 0.3256, 0.4236], ["C", "2i", 0.3776, 0.3585, 0.3074], ["C", "2i", 0.4524, 0.2556, 0.7], ["C", "2i", 0.485, 0.2701, 0.8341], ["O", "2i", 0.0074, 0.8296, 0.8978], ["O", "2i", 0.2132, 0.3508, 0.9674], ["O", "2i", 0.2539, 0.5509, 0.8743], ["O", "2i", 0.27, 0.3634, 0.218], ["O", "2i", 0.2902, 0.6625, 0.4782], ["O", "2i", 0.3206, 0.0877, 0.092], ["O", "2i", 0.3399, 0.8608, 0.887], ["O", "2i", 0.4624, 0.5951, 0.1036], ["O", "2i", 0.4594, 0.1592, 0.8858], ["O", "2i", 0.4697, 0.6265, 0.6994], ["S", "2i", 0.1244, 0.3344, 0.4447], ["S", "2i", 0.129, 0.7774, 0.1881], ["S", "2i", 0.3916, 0.062, 0.6176]], "relaxed_in": "r²SCAN+rVV10", "starting_structure": "a measured one from the Crystallography Open Database"}, "values": {"electron_mass_mₑ": 12, "electron_masses_by_direction_mₑ": {"at 21° from [1−10]": 9.3, "at 19° from [110]": 11, "at 10° from the normal to the ab plane": 21}, "electron_density_of_states_mass_mₑ": 8.0, "effective_density_of_conduction_states_at_300_K_per_cm3": 5.7e+20, "conduction_bottom_at": "zone-boundary point k = (0, 0.5, 0)", "distance_to_the_next_conduction_band_eV": 0.0, "hole_mass_mₑ": 9.2, "hole_masses_by_direction_mₑ": {"at 20° from [110]": 3.7, "at 20° from a": 19, "normal to the ab plane": "over 50"}, "hole_density_of_states_mass_mₑ": 7.5, "effective_density_of_valence_states_at_300_K_per_cm3": 5.2e+20, "valence_top_at": "zone-boundary point k = (0.5, −0.5, 0)", "distance_to_the_next_valence_band_eV": 0.06}, "ground_state": {"method": "r²SCAN+rVV10", "program": "our DFT code", "energy_above_hull_meV_per_atom": 143, "magnetic_order_without_4f_moments": "none"}, "notes_on_the_results": {"notes": ["Holes, whose edge lies at the zone-boundary point k = (0.5, −0.5, 0): 3.72 mₑ at 20° from [110], 18.9 at 20° from a and 170 normal to the ab plane, with a harmonic mean of 9.15. Their density-of-states mass, with all bands and valleys, is 7.51 mₑ. At the edge's own wavevector, the next band lies 0.18 eV lower. Among the states within 0.1 eV of the edge, that vertical distance falls to about 0.06 eV.", "HSE06 puts the valence top at zone-boundary point k = (0.5, 0.5, −0.5), so the holes' masses may differ from these.", "The remaining notes are on the crystal's structure and ground state.", "Its volume ends 6% smaller than in the measured structure from which it began. The calculation leaves out thermal and zero-point expansion."], "on_the_method": {"known_error": "We have no test on bands as narrow as its electrons' and holes', whose masses depend strongly on the functional, and whose real carriers often hop as small polarons."}}, "run_times": {"this_property": ["Our DFT code, r²SCAN+rVV10 single point with band energies, 5 runs (80 atoms, 12 k-points): from 13 s (bands at 2 k-points) to 1.8 min (bands at 320 k-points) on 16 vCPUs (AMD EPYC), summing to 5.5 min.", "BoltzTraP2, band interpolation and Boltzmann transport (80 atoms, 10 bands, 286 irreducible k-points): 4 s on 4 vCPUs (AMD EPYC).", "Together these used 89 vCPU-minutes."]}}